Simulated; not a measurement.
{"formula": "ScNbO4", "space_group": "Pnc2", "property": "point defect", "of": {"defect": "Cl on O's site", "site": ["O", "4c", 0.189, 0.2115, 0.2853]}, "method": {"name": "HSE06 supercell at one k-point, with the atoms held where r²SCAN left them after a search in PBEsol, and corrected for its size", "program": "VASP 6.6.1, with our DFT code for the band gap and the permittivities, and pydefect 0.10.1 for the correction"}, "notes": ["Charges from +1 to −1 were calculated, in a supercell of 96 atoms whose images lie 11.2 Å apart. There, at one mean-value k-point, away from Γ, VASP relaxed eleven defect structures with PBEsol, and then, with r²SCAN, the best at each charge that the defect held. A relaxation stops, often at its first step in the second functional, once it is predicted to gain under 4 meV more in the first or 8 meV in the second, and that gain is counted. One that runs out of steps may have up to 50 meV left. The size correction (after Kumagai and Oba) uses a static permittivity of 18 to 29 by axis. Of two sites it is on the one that is lowest at a charge of +1, by 0.43 eV in PBEsol. Its other charges were started only there, and on another site its levels may differ.", "Only the nearest neighbours are listed, so longer bonds may be left out.", "In such a compound of Nb, HSE06's gap may be too wide as well as too narrow, and the levels' depths err with it.", "The remaining notes are on the crystal's structure and ground state.", "In a wide-gap oxide of Ti, V, Nb, Ta, Mo or W, the gap in r²SCAN is typically 0 to 15% below the measured edge of absorption, by our tests."], "caution": "Some of these results are doubtful; see the notes after them.", "values": {"host_band_gap_eV": 4.92, "stable_charges": [1, 0], "further_charges_may_be_stable": true, "transition_levels": [{"charges": "+1/0", "above_valence_band_eV": 4.06, "below_conduction_band_eV": 0.86}]}, "structure": {"cell": {"a": 5.104, "b": 4.813, "c": 5.705}, "sites": [["Sc", "2a", 0, 0, 0], ["Nb", "2b", 0.5, 0, 0.3667], ["O", "4c", 0.189, 0.2115, 0.2853], ["O", "4c", 0.337, 0.7397, 0.5658]], "relaxed_in": "r²SCAN", "starting_structure": "a calculated one from the Alexandria database"}, "ground_state": {"method": "r²SCAN", "program": "our DFT code", "energy_above_hull_meV_per_atom": 14, "magnetic_order": "none"}, "notes_on_the_results": {"notes": ["VASP then ran HSE06 on three of the defect's structures and on the perfect cell, with the atoms held. Those are the states that were stable in r²SCAN or might become so, and the hybrid hasn't tested any other charge. The valence-band top is the perfect cell's highest level, moved by r²SCAN's step from its k-point to the true top, and the gap of 4.9 eV is HSE06's by our DFT code.", "As the Fermi level rises through the gap, the defect's charge goes from +1 to 0. (+1/0) lies 4.06 eV above the valence-band top and 0.86 eV below the conduction-band bottom. No negative state was found to be stable in the gap (but no starting structure put a second electron into the first one's distortion).", "Counting from the valence-band top, the study from r²SCAN's energies, in the same gap, has (+1/0) at 4.08 eV. That study's energy at a charge of 0 isn't plain r²SCAN's, whose self-interaction tends to spread a carrier. The trapped electron's energy is taken from its orbital, as calculated in the same structure without that carrier.", "At a charge of +1, it has 2 Sc at 2.38 to 2.47 Å, 1 Nb at 2.46 Å and 4 O at 2.78 to 2.84 Å, where O had 1 Nb at 1.94 Å, 2 Sc at 2.09 to 2.15 Å and 4 O at 2.62 to 3.02 Å, and lies 0.3 Å off the site. At a charge of 0, with one unpaired electron and 79% of the atoms' spin on one Nb, it has 2 Sc at 2.37 to 2.46 Å, 1 Nb at 2.45 Å and 4 O at 2.82 to 2.85 Å, where O had 1 Nb at 1.94 Å, 2 Sc at 2.09 to 2.15 Å and 4 O at 2.62 to 3.02 Å, and lies 0.3 Å off the site.", "With self-interaction taken out, the study in r²SCAN traps an electron 0.84 eV from the conduction-band bottom, at a charge of 0. Methods can differ by half an eV or more on such a carrier, even on one structure.", "At a charge of −1 the extra electrons spread widely from each of the search's usual starting structures that settled in PBEsol, whose conduction band lies too low. A DX centre isn't ruled out.", "The remaining notes are on the crystal's structure and ground state.", "The crystal lies 14 meV per atom above another structure of this formula, one from the Materials Project in space group P2/c."], "on_the_method": {"known_error": "Twenty donors' levels were 0.13 eV from measured ones on average, but the eight deeper than 0.1 eV were 0.3 off and the worst 1.2."}}, "run_times": {"this_property": ["Our DFT code, r²SCAN single point (12 atoms, 72 k-points): 8 s on 4 vCPUs (AMD EPYC).", "Our DFT code, HSE06 single point with band energies (12 atoms, 36 k-points, bands at 2 k-points): 35 s on 16 vCPUs (AMD EPYC).", "Our DFT code, r²SCAN single point with band energies (12 atoms, 128 k-points, bands at 4 k-points): 10 s on 4 vCPUs (AMD EPYC).", "Our DFT code, r²SCAN DFPT Γ-point phonons, permittivity and Born charges with their ground state (12 atoms, 72 k-points, further k-points of its own for the field's response): 21 s on 16 vCPUs (AMD EPYC).", "pydefect, finite-size charge corrections, 16 runs: 2 to 3 s each on 4 vCPUs (AMD EPYC), summing to 36 s.", "Its runs, timed or not, include those on the perfect crystal, and the semilocal search for the defect's structures."]}}